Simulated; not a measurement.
{"formula": "Te2O3F2", "space_group": "P-1", "property": "electric field gradients and quadrupole couplings", "method": {"name": "r²SCAN+rVV10", "program": "dft", "known_error": "In our tests on 74 crystals, 83 quadrupole couplings of various elements lay typically 10% from the measured ones, and within 25% four times in five, though small ones can be far off."}, "notes": ["The gradients are for atoms at rest. Vzz is the tensor's principal value of largest size. A coupling is the size of eQVzz/h, for the isotope's tabulated quadrupole moment Q (Stone, IAEA, INDC(NDS)-0833, 2021). A site's number counts its element's sites in the structure's order.", "Spin–orbit coupling is left out, which can move the gradients at and beside Te. In our tests it moved some heavy elements' by next to nothing, and Bi's in Bi₂Se₃ by over half.", "The remaining notes are on the crystal's structure and ground state.", "The gap in r²SCAN+rVV10 is typically 20 to 30% too narrow, by our tests."], "caution": "Some of these results are doubtful; see the notes after them.", "values": {"sites": {"Te1": {"Vzz_1e21_V_per_m2": -57.8, "asymmetry": 0.28}, "Te2": {"Vzz_1e21_V_per_m2": -51.7, "asymmetry": 0.41}, "O1": {"Vzz_1e21_V_per_m2": 13.1, "asymmetry": 0.5, "Vzz_axis": "at 19° to its shortest bond (to Te)", "isotope": "17O", "quadrupole_coupling_size_MHz": 8.12, "highest_NQR_line_MHz": 2.33}, "O2": {"Vzz_1e21_V_per_m2": 11.1, "asymmetry": 0.55, "Vzz_axis": "at 16° to its shortest bond (to Te)", "isotope": "17O", "quadrupole_coupling_size_MHz": 6.88, "highest_NQR_line_MHz": 1.96}, "O3": {"Vzz_1e21_V_per_m2": -10.8, "asymmetry": 0.82, "Vzz_axis": "at 89° to its shortest bond (to Te)", "isotope": "17O", "quadrupole_coupling_size_MHz": 6.69, "highest_NQR_line_MHz": 1.82}, "F1": {"Vzz_1e21_V_per_m2": 15.1, "asymmetry": 0.06}, "F2": {"Vzz_1e21_V_per_m2": 12.6, "asymmetry": 0.08}}}, "structure": {"cell": {"a": 5.072, "b": 6.225, "c": 6.821, "alpha": 98.32, "beta": 110.6, "gamma": 92.58}, "sites": [["Te", "2i", 0.1189, 0.4026, 0.2151], ["Te", "2i", 0.3639, 0.028, 0.7552], ["O", "2i", 0.0103, 0.8726, 0.7044], ["O", "2i", 0.14, 0.6838, 0.0665], ["O", "2i", 0.3874, 0.1504, 0.07], ["F", "2i", 0.1763, 0.4606, 0.708], ["F", "2i", 0.3897, 0.802, 0.5223]], "relaxed_in": "r²SCAN+rVV10", "starting_structure": "a calculated one from the Materials Project"}, "ground_state": {"method": "r²SCAN+rVV10", "program": "dft", "energy_above_hull_meV_per_atom": 0, "magnetic_order": "none"}, "notes_on_the_results": {"notes": ["By Löwdin's projections, O1's p orbital along the axis of Vzz holds 1.44 electrons, and the two across it 1.81 each on average; O2's p orbital along the axis of Vzz holds 1.47 electrons, and the two across it 1.78 each on average; O3's p orbital along the axis of Vzz holds 1.87 electrons, and the two across it 1.57 each on average. These counts move charge from anions to cations, so they compare only between sites with like neighbours, and to about 0.03 electron. They can explain a change of tens of percent in a gradient, but no smaller one.", "Where the asymmetry is near 1, Vzz's sign and axis say little."]}, "run_times": {"this_property": ["r²SCAN+rVV10 single point with electric field gradients (14 atoms, 210 k-points): 7 s on 16 vCPUs (AMD EPYC).", "r²SCAN+rVV10 single point (14 atoms, 210 k-points): 10 s on 16 vCPUs (AMD EPYC).", "Together these used 4.5 vCPU-minutes."]}}